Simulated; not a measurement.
{"formula": "CoTa2O6", "space_group": "P4_2/mnm", "property": "band gap", "method": {"name": "HSE06, without phonons or spin–orbit coupling, but for the values that name the coupling", "program": "dft", "known_error": "In our tests on 44 magnetic insulators of 3d metals, HSE06 missed the measured gap, mostly an edge of absorption, by 0.7 eV on average, and was usually too wide."}, "notes": ["Whether the gap is direct is judged in the zone of the magnetic cell, which is twice as large as the crystal's primitive cell and folds its bands.", "Excitations within a partly filled d shell can absorb light far below this gap.", "That is with the moments along c, and is only an estimate, since a magnet's band edges may be other states in the two methods.", "The remaining notes are on the crystal's structure and ground state.", "r²SCAN+U can choose the wrong magnetic order, or give one to a crystal that really has none."], "structure": {"cell": {"a": 4.749, "c": 9.162}, "sites": [["Co", "2a", 0, 0, 0], ["Ta", "4e", 0, 0, 0.331], ["O", "4f", 0.3113, 0.3113, 0], ["O", "8j", 0.2954, 0.2954, 0.3231]], "relaxed_in": "r²SCAN+U (U = 2.3 eV on Co)", "starting_structure": "a measured one from the Crystallography Open Database"}, "values": {"band_gap_eV": 3.94, "gap_type": "indirect, but nearly direct", "least_direct_gap_eV": 3.97, "band_gap_with_spin_orbit_eV": 3.93, "sizes_of_the_largest_moments_within_atomic_spheres_μB": {"Co": 2.64}}, "measured": ["The measured optical gap is 3.22 eV, taking the gap as direct, at an unstated temperature, by diffuse reflectance, on a powder, taken here to be of the form with space group P4_2/mnm (Ma et al., arXiv:2104.07804, 2021).", "A measured optical gap includes the effect of vibrations, which usually narrow it, by as much as 1 eV in the widest gaps. The exciton's binding lowers it too, and only some calculations include that. It can lie above a calculated one where the gap is indirect or forbidden, or where it is read from a Tauc plot, which depends on the kind of transition that is assumed.", "Measured: band gap 3.22 eV (trirutile, powder, UV-Vis diffuse reflectance)."], "ground_state": {"method": "r²SCAN+U", "program": "dft", "energy_above_hull_meV_per_atom": 0, "band_gap_eV": 3.14, "band_gap_with_spin_orbit_eV": 3.13, "magnetic_order": "antiferromagnetic"}, "notes_on_the_results": {"notes": ["The gap with spin–orbit coupling is HSE06's, less the 0.01 eV that the coupling takes from the gap in r²SCAN+U on this structure."]}, "run_times": {"this_property": ["HSE06 single point with band energies (36 atoms, 12 k-points, bands at 3 k-points, spin-polarised): 4.8 min on 16 vCPUs (AMD EPYC)."]}}